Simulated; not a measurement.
{"material": "KTaO₃/KNbO₃ on LaGaO₃(001)", "family": "junctions of perovskite oxides", "design": {"substrate": "LaGaO3", "face": "001", "first": "KTaO3", "second": "KNbO3"}, "junction": "KTaO₃/KNbO₃ on LaGaO₃(001)", "structure": "perovskite", "substrate": "LaGaO₃", "face": "(001)", "method": {"program": "dft", "version": "0.2.0 for most permittivities and relaxations of superlattices", "settings": "PAW at 520 eV. Each layer is relaxed in r²SCAN as a strained bulk crystal. Its band edges are those of a dielectric-dependent hybrid, which is PBE0 with its share of exact exchange set once to the inverse of the layer's electronic permittivity in r²SCAN. r²SCAN adds the shifts from a finer k-mesh and from spin–orbit coupling. The potentials at the atoms of an r²SCAN superlattice line up the two layers, whose middles are held while the interfaces relax, and the barriers are the mean of its two interfaces'."}, "check_against_measurements": {"summary": "The barrier for holes was compared with five measured junctions (Schafranek et al., 2011; Treske et al., 2015; Baniecki et al., 2017; Kim et al., 2019; Hoffmann et al., 2026), which are too few for a verdict. Two of the five are photoemission values that their authors think 0.3 and 0.4 eV too small, and two more junctions were left out since laboratories disagree. Its mean error was 0.58 eV in a value, more than the measured values' mean size of 0.34 eV, and 0.43 eV in a change between two junctions, which beats predicting no change (0.73 eV) only through one of the five. Two barriers calculated as 1.1 eV were measured as 0.16 and 0.30 eV, and one calculated as −0.54 eV as 0.15 eV. HSE06, which hadn't been chosen beforehand, did better on the same five, with 0.37 eV in a value and 0.16 eV in a change. The barrier for electrons did worse than predicting no change, with a mean error of 1.2 eV on six junctions, whose values were derived from valence offsets and gaps, or from tunnelling fits that their authors call underestimates (Kim et al., 2017 and 2019; Cho et al., 2021). Alloys and the gaps are unchecked.", "properties": {"barrier for holes": {"bar": "missed, with too few cases, an error in a change of 0.43 eV, against a bar of 0.35 and 0.73 for predicting no change, and an error in a value of 0.58 eV, against a bar of 0.17", "least_change_taken_as_resolved": "0.75 eV"}}, "failed": {"barrier for electrons": "an error in a change of 0.83 eV, against a bar of 0.13 and 0.27 for predicting no change"}}, "warnings": "An alloy is one small ordered cell, the interfaces are undoped, and the atoms don't vibrate. Whether a layer could be grown, or would relax its strain, separate or take another structure, is untested. Each bulk layer keeps a centre of inversion, so a ferroelectric is calculated unpolarised. The superlattice's free planes can polarise. In five junctions with a titanate, barring their moves in the plane changed the r²SCAN line-up by up to 0.05 eV. Relaxed in the DFT code's r²SCAN, eleven alloys' lattice constants lay from 0.1% below to 0.8% above the interpolated ones, so an alloy's strains can be out by that much. Two B cations in equal amounts are in rock-salt order, whose gap may be far from a random alloy's. The layers share an AO plane at one interface and a BO₂ plane at the other, and the barriers are the mean of the two. Those planes leave no charge even where the cations' valences differ, so any electron gas is left out.", "definitions": "The barrier for electrons is the second layer's conduction edge less the first's, and that for holes is the first's valence edge less the second's. Of the four methods, the last is the result, and the only one that the check against measurements speaks of. The substrate only sets the lattice in the plane. Strain is positive under tension, against a lattice that in an alloy is interpolated linearly between calculated ones.", "barriers_from_the_first_layer_into_the_second_eV": {"r²SCAN": {"electrons": -0.645, "holes": -0.034}, "HSE06": {"electrons": -0.715, "holes": -0.031}, "dielectric-dependent hybrid": {"electrons": -0.779, "holes": -0.193}, "that hybrid with spin–orbit coupling": {"electrons": -0.673, "holes": -0.198}}, "calculated_alignment": "straddling (type I)", "layers": [{"material": "KTaO₃", "is_an_ordered_model_of_an_alloy": false, "strains_along_the_cell_vectors_in_the_plane_percent": [-2.37, -2.37], "principal_strains_in_the_plane_percent": [-2.37, -2.37], "strain_along_the_growth_percent": 0.9, "mean_bonds_A": {"Ta–O": 1.969}, "mean_B_O_B_angles_degrees": {"in the plane": 179.7, "across the plane": 179.9}, "electronic_permittivity_r2scan": 4.85, "share_of_exact_exchange": 0.206, "orbitals_of_the_edges_r2scan": {"valence": {"O 2p": 0.999}, "conduction": {"Ta 5d": 1.0}}, "gap_eV": {"r²SCAN": 2.686, "HSE06": 3.647, "dielectric-dependent hybrid": 4.006, "that hybrid with spin–orbit coupling": 3.861}, "structure_before_relaxing_A": {"symbols": ["O", "O", "O", "O", "O", "O", "O", "O", "O", "O", "O", "O", "Ta", "Ta", "Ta", "Ta", "K", "K", "K", "K"], "cell": [[5.509, 0.0, 0.0], [0.0, 5.509, 0.0], [0.0, 0.0, 8.095902]], "positions": [[1.239525, 1.514975, -0.202408], [3.994025, 1.239525, 0.202408], [1.514975, 4.269475, -0.202408], [4.269475, 3.994025, 0.202408], [0.275436, 0.0, 2.023976], [2.479064, 2.7545, 2.023976], [1.239525, 1.514975, 4.250359], [3.994025, 1.239525, 3.845543], [1.514975, 4.269475, 4.250359], [4.269475, 3.994025, 3.845543], [-0.275436, 0.0, 6.071927], [3.029936, 2.7545, 6.071927], [0.0, 0.0, 0.0], [2.7545, 2.7545, 0.0], [0.0, 0.0, 4.047951], [2.7545, 2.7545, 4.047951], [2.7545, 0.0, 2.023976], [0.0, 2.7545, 2.023976], [2.7545, 0.0, 6.071927], [0.0, 2.7545, 6.071927]]}, "structure_after_relaxing_A": {"symbols": ["O", "O", "O", "O", "O", "O", "O", "O", "O", "O", "O", "O", "Ta", "Ta", "Ta", "Ta", "K", "K", "K", "K"], "cell": [[5.509, 0.0, 0.0], [0.0, 5.509, 0.0], [0.0, 0.0, 8.051858]], "positions": [[1.374094, 1.380402, 8.050856], [4.128594, 1.374098, 0.001003], [1.380406, 4.134902, 8.050856], [4.134906, 4.128598, 0.001003], [0.001052, 0.000181, 2.012965], [2.753448, 2.754681, 2.012965], [1.374094, 1.380402, 4.026932], [4.128594, 1.374098, 4.024926], [1.380406, 4.134902, 4.026932], [4.134906, 4.128598, 4.024926], [5.507948, -0.000181, 6.038894], [2.755552, 2.754319, 6.038894], [0.0, 0.0, 0.0], [2.7545, 2.7545, 0.0], [0.0, 0.0, 4.025929], [2.7545, 2.7545, 4.025929], [2.754632, -6e-06, 2.012965], [-0.000132, 2.754494, 2.012965], [2.754368, 6e-06, 6.038894], [0.000132, 2.754506, 6.038894]]}}, {"material": "KNbO₃", "is_an_ordered_model_of_an_alloy": false, "strains_along_the_cell_vectors_in_the_plane_percent": [-2.53, -2.53], "principal_strains_in_the_plane_percent": [-2.53, -2.53], "strain_along_the_growth_percent": 1.03, "mean_bonds_A": {"Nb–O": 1.971}, "mean_B_O_B_angles_degrees": {"in the plane": 180.0, "across the plane": 180.0}, "electronic_permittivity_r2scan": 5.62, "share_of_exact_exchange": 0.178, "orbitals_of_the_edges_r2scan": {"valence": {"O 2p": 0.999}, "conduction": {"Nb 4d": 1.0}}, "gap_eV": {"r²SCAN": 2.007, "HSE06": 2.901, "dielectric-dependent hybrid": 3.034, "that hybrid with spin–orbit coupling": 2.989}, "structure_before_relaxing_A": {"symbols": ["O", "O", "O", "O", "O", "O", "O", "O", "O", "O", "O", "O", "Nb", "Nb", "Nb", "Nb", "K", "K", "K", "K"], "cell": [[5.509, 0.0, 0.0], [0.0, 5.509, 0.0], [0.0, 0.0, 8.115833]], "positions": [[1.239525, 1.514975, -0.202925], [3.994025, 1.239525, 0.202925], [1.514975, 4.269475, -0.202925], [4.269475, 3.994025, 0.202925], [0.275411, 0.0, 2.028958], [2.479089, 2.7545, 2.028958], [1.239525, 1.514975, 4.260841], [3.994025, 1.239525, 3.854992], [1.514975, 4.269475, 4.260841], [4.269475, 3.994025, 3.854992], [-0.275411, 0.0, 6.086875], [3.029911, 2.7545, 6.086875], [0.0, 0.0, 0.0], [2.7545, 2.7545, 0.0], [0.0, 0.0, 4.057917], [2.7545, 2.7545, 4.057917], [2.7545, 0.0, 2.028958], [0.0, 2.7545, 2.028958], [2.7545, 0.0, 6.086875], [0.0, 2.7545, 6.086875]]}, "structure_after_relaxing_A": {"symbols": ["O", "O", "O", "O", "O", "O", "O", "O", "O", "O", "O", "O", "Nb", "Nb", "Nb", "Nb", "K", "K", "K", "K"], "cell": [[5.509, 0.0, 0.0], [0.0, 5.509, 0.0], [0.0, 0.0, 8.074342]], "positions": [[1.377118, 1.377382, 8.074404], [4.131618, 1.377118, -6.2e-05], [1.377382, 4.131882, 8.074404], [4.131882, 4.131618, -6.2e-05], [-6.2e-05, -4e-06, 2.018586], [2.754562, 2.754496, 2.018586], [1.377118, 1.377382, 4.037109], [4.131618, 1.377118, 4.037233], [1.377382, 4.131882, 4.037109], [4.131882, 4.131618, 4.037233], [5.509062, 4e-06, 6.055757], [2.754438, 2.754504, 6.055757], [0.0, -0.0, 0.0], [2.7545, 2.7545, 0.0], [0.0, -0.0, 4.037171], [2.7545, 2.7545, 4.037171], [2.754516, -5e-06, 2.018586], [-1.6e-05, 2.754495, 2.018586], [2.754484, 5e-06, 6.055757], [1.6e-05, 2.754505, 6.055757]]}}], "superlattice": {"thicknesses_A": {"KNbO₃": 22.2, "KTaO₃": 26.2}, "atoms_held": [1, 3, 6, 8, 11, 14, 17, 20, 23, 26, 29, 31, 34, 36, 39, 42, 45, 48, 51, 53, 56, 59, 63, 66, 70, 73, 76, 79, 82, 85, 89, 92, 95, 98, 102, 105, 108, 111, 115, 118], "structure_before_relaxing_A": {"symbols": ["O", "O", "O", "O", "O", "O", "O", "O", "O", "O", "O", "O", "O", "O", "O", "O", "O", "O", "O", "O", "O", "O", "O", "O", "O", "O", "O", "O", "O", "O", "O", "O", "O", "Nb", "Nb", "Nb", "Nb", "Nb", "Nb", "Nb", "Nb", "Nb", "Nb", "Nb", "K", "K", "K", "K", "K", "K", "K", "K", "K", "K", "K", "O", "O", "O", "O", "O", "O", "O", "O", "O", "O", "O", "O", "O", "O", "O", "O", "O", "O", "O", "O", "O", "O", "O", "O", "O", "O", "O", "O", "O", "O", "O", "O", "O", "O", "O", "O", "O", "O", "O", "Ta", "Ta", "Ta", "Ta", "Ta", "Ta", "Ta", "Ta", "Ta", "Ta", "Ta", "Ta", "Ta", "K", "K", "K", "K", "K", "K", "K", "K", "K", "K", "K", "K", "K"], "cell": [[5.509, 0.0, 0.0], [0.0, 5.509, 0.0], [0.0, 0.0, 48.372979]], "positions": [[1.377118, 1.377382, 6.2e-05], [1.377118, 1.377382, 8.074404], [1.377118, 1.377382, 16.148746], [4.131618, 1.377118, 8.07428], [4.131618, 1.377118, 16.148622], [1.377382, 4.131882, 6.2e-05], [1.377382, 4.131882, 8.074404], [1.377382, 4.131882, 16.148746], [4.131882, 4.131618, 8.07428], [4.131882, 4.131618, 16.148622], [5.508938, 5.508996, 2.018586], [5.508938, 5.508996, 10.092928], [5.508938, 5.508996, 18.16727], [2.754562, 2.754496, 2.018586], [2.754562, 2.754496, 10.092928], [2.754562, 2.754496, 18.16727], [1.377118, 1.377382, 4.037109], [1.377118, 1.377382, 12.111451], [1.377118, 1.377382, 20.185793], [4.131618, 1.377118, 4.037233], [4.131618, 1.377118, 12.111575], [4.131618, 1.377118, 20.185917], [1.377382, 4.131882, 4.037109], [1.377382, 4.131882, 12.111451], [1.377382, 4.131882, 20.185793], [4.131882, 4.131618, 4.037233], [4.131882, 4.131618, 12.111575], [4.131882, 4.131618, 20.185917], [6.2e-05, 4e-06, 6.055757], [6.2e-05, 4e-06, 14.130099], [2.754438, 2.754504, 6.055757], [2.754438, 2.754504, 14.130099], [2.754438, 2.754504, 22.204441], [0.0, 0.0, -0.0], [0.0, 0.0, 8.074342], [0.0, 0.0, 16.148684], [2.7545, 2.7545, 8.074342], [2.7545, 2.7545, 16.148684], [0.0, 0.0, 4.037171], [0.0, 0.0, 12.111513], [0.0, 0.0, 20.185855], [2.7545, 2.7545, 4.037171], [2.7545, 2.7545, 12.111513], [2.7545, 2.7545, 20.185855], [2.754516, 5.508995, 2.018586], [2.754516, 5.508995, 10.092928], [2.754516, 5.508995, 18.16727], [5.508984, 2.754495, 2.018586], [5.508984, 2.754495, 10.092928], [5.508984, 2.754495, 18.16727], [2.754484, 5e-06, 6.055757], [2.754484, 5e-06, 14.130099], [1.6e-05, 2.754505, 6.055757], [1.6e-05, 2.754505, 14.130099], [1.6e-05, 2.754505, 22.204441], [1.374094, 1.380402, 24.216403], [1.374094, 1.380402, 32.268261], [1.374094, 1.380402, 40.320119], [4.128594, 1.374098, 24.218408], [4.128594, 1.374098, 32.270266], [4.128594, 1.374098, 40.322124], [4.128594, 1.374098, 0.001003], [1.380406, 4.134902, 24.216403], [1.380406, 4.134902, 32.268261], [1.380406, 4.134902, 40.320119], [4.134906, 4.128598, 24.218408], [4.134906, 4.128598, 32.270266], [4.134906, 4.128598, 40.322124], [4.134906, 4.128598, 0.001003], [0.001052, 0.000181, 26.23037], [0.001052, 0.000181, 34.282228], [0.001052, 0.000181, 42.334086], [2.753448, 2.754681, 26.23037], [2.753448, 2.754681, 34.282228], [2.753448, 2.754681, 42.334086], [1.374094, 1.380402, 28.244337], [1.374094, 1.380402, 36.296195], [1.374094, 1.380402, 44.348053], [4.128594, 1.374098, 28.242331], [4.128594, 1.374098, 36.294189], [4.128594, 1.374098, 44.346047], [1.380406, 4.134902, 28.244337], [1.380406, 4.134902, 36.296195], [1.380406, 4.134902, 44.348053], [4.134906, 4.128598, 28.242331], [4.134906, 4.128598, 36.294189], [4.134906, 4.128598, 44.346047], [5.507948, 5.508819, 22.204441], [5.507948, 5.508819, 30.256299], [5.507948, 5.508819, 38.308157], [5.507948, 5.508819, 46.360015], [2.755552, 2.754319, 30.256299], [2.755552, 2.754319, 38.308157], [2.755552, 2.754319, 46.360015], [0.0, 0.0, 24.217405], [0.0, 0.0, 32.269263], [0.0, 0.0, 40.321121], [2.7545, 2.7545, 24.217405], [2.7545, 2.7545, 32.269263], [2.7545, 2.7545, 40.321121], [2.7545, 2.7545, -0.0], [0.0, 0.0, 28.243334], [0.0, 0.0, 36.295192], [0.0, 0.0, 44.34705], [2.7545, 2.7545, 28.243334], [2.7545, 2.7545, 36.295192], [2.7545, 2.7545, 44.34705], [2.754632, 5.508994, 26.23037], [2.754632, 5.508994, 34.282228], [2.754632, 5.508994, 42.334086], [5.508868, 2.754494, 26.23037], [5.508868, 2.754494, 34.282228], [5.508868, 2.754494, 42.334086], [2.754368, 6e-06, 22.204441], [2.754368, 6e-06, 30.256299], [2.754368, 6e-06, 38.308157], [2.754368, 6e-06, 46.360015], [0.000132, 2.754506, 30.256299], [0.000132, 2.754506, 38.308157], [0.000132, 2.754506, 46.360015]]}, "structure_after_relaxing_A": {"symbols": ["O", "O", "O", "O", "O", "O", "O", "O", "O", "O", "O", "O", "O", "O", "O", "O", "O", "O", "O", "O", "O", "O", "O", "O", "O", "O", "O", "O", "O", "O", "O", "O", "O", "Nb", "Nb", "Nb", "Nb", "Nb", "Nb", "Nb", "Nb", "Nb", "Nb", "Nb", "K", "K", "K", "K", "K", "K", "K", "K", "K", "K", "K", "O", "O", "O", "O", "O", "O", "O", "O", "O", "O", "O", "O", "O", "O", "O", "O", "O", "O", "O", "O", "O", "O", "O", "O", "O", "O", "O", "O", "O", "O", "O", "O", "O", "O", "O", "O", "O", "O", "O", "Ta", "Ta", "Ta", "Ta", "Ta", "Ta", "Ta", "Ta", "Ta", "Ta", "Ta", "Ta", "Ta", "K", "K", "K", "K", "K", "K", "K", "K", "K", "K", "K", "K", "K"], "cell": [[5.509, 0.0, 0.0], [0.0, 5.509, 0.0], [0.0, 0.0, 48.372979]], "positions": [[1.376417, 1.376891, 0.005989], [1.377118, 1.377382, 8.074404], [1.377192, 1.377239, 16.148767], [4.131618, 1.377118, 8.07428], [4.131694, 1.377131, 16.14875], [1.37716, 4.132311, 0.005968], [1.377382, 4.131882, 8.074404], [1.377296, 4.131731, 16.148763], [4.131882, 4.131618, 8.07428], [4.131791, 4.131638, 16.148762], [5.509002, 5.508961, 2.023651], [5.508938, 5.508996, 10.092928], [5.509034, 5.508871, 18.16758], [2.754431, 2.754458, 2.016682], [2.754562, 2.754496, 10.092928], [2.754546, 2.754369, 18.167582], [1.377495, 1.37767, 4.039082], [1.377118, 1.377382, 12.111451], [1.377114, 1.377183, 20.183289], [4.131364, 1.377561, 4.039103], [4.131618, 1.377118, 12.111575], [4.131628, 1.377092, 20.183245], [1.377618, 4.131525, 4.03908], [1.377382, 4.131882, 12.111451], [1.377223, 4.131686, 20.183286], [4.131462, 4.131415, 4.039103], [4.131882, 4.131618, 12.111575], [4.131709, 4.131589, 20.183236], [6e-06, -4e-06, 6.056242], [6.2e-05, 4e-06, 14.130099], [2.754422, 2.754492, 6.055487], [2.754438, 2.754504, 14.130099], [2.754343, 2.754303, 22.202707], [-3.3e-05, 8.2e-05, 0.004071], [0.0, 0.0, 8.074342], [6e-06, -6.6e-05, 16.148705], [2.7545, 2.7545, 8.074342], [2.7545, 2.754433, 16.148712], [-3e-06, 4.7e-05, 4.038303], [0.0, 0.0, 12.111513], [-9.6e-05, -0.000116, 20.185017], [2.754466, 2.754547, 4.03734], [2.7545, 2.7545, 12.111513], [2.754459, 2.754382, 20.18502], [2.754471, 5.508989, 2.0252], [2.754516, 5.508995, 10.092928], [2.75445, 5.508887, 18.166658], [5.508963, 2.754486, 2.025203], [5.508984, 2.754495, 10.092928], [5.509033, 2.75438, 18.166658], [2.754471, 1.7e-05, 6.056185], [2.754484, 5e-06, 14.130099], [-4.3e-05, 2.754517, 6.056184], [1.6e-05, 2.754505, 14.130099], [-0.000174, 2.754359, 22.193719], [1.375838, 1.378419, 24.214747], [1.374094, 1.380402, 32.268261], [1.376464, 1.378076, 40.320772], [4.13034, 1.375876, 24.215193], [4.128594, 1.374098, 32.270266], [4.130949, 1.376416, 40.321681], [4.131418, 1.375723, 0.006131], [1.378375, 4.132912, 24.214733], [1.380406, 4.134902, 32.268261], [1.378128, 4.132546, 40.320766], [4.132875, 4.13038, 24.215195], [4.134906, 4.128598, 32.270266], [4.132595, 4.130899, 40.321699], [4.133007, 4.131148, 0.006125], [0.00039, -6e-06, 26.230346], [0.001052, 0.000181, 34.282228], [0.000467, 9e-05, 42.333759], [2.754143, 2.754497, 26.230352], [2.753448, 2.754681, 34.282228], [2.754204, 2.75458, 42.334839], [1.376249, 1.378204, 28.243556], [1.374094, 1.380402, 36.296195], [1.37629, 1.378785, 44.348763], [4.130748, 1.376233, 28.242846], [4.128594, 1.374098, 36.294189], [4.130291, 1.376256, 44.348413], [1.378214, 4.132699, 28.243561], [1.380406, 4.134902, 36.296195], [1.378833, 4.132777, 44.348737], [4.132719, 4.130735, 28.242842], [4.134906, 4.128598, 36.294189], [4.132805, 4.130252, 44.348391], [5.508515, 5.508809, 22.202707], [5.508248, 5.508964, 30.256342], [5.507948, 5.508819, 38.308157], [5.508883, 5.508782, 46.358083], [2.755225, 2.754463, 30.256342], [2.755552, 2.754319, 38.308157], [2.75472, 2.754307, 46.36439], [-9.8e-05, -0.000107, 24.216476], [0.0, 0.0, 32.269263], [1e-05, -1.8e-05, 40.320814], [2.75434, 2.754395, 24.21648], [2.7545, 2.7545, 32.269263], [2.754569, 2.754481, 40.321407], [2.754525, 2.754555, 0.0041], [-3e-05, -2.9e-05, 28.24315], [0.0, 0.0, 36.295192], [7.3e-05, 1.6e-05, 44.346821], [2.754505, 2.754471, 28.243153], [2.7545, 2.7545, 36.295192], [2.754535, 2.754518, 44.348347], [2.754577, 5.508961, 26.229386], [2.754632, 5.508994, 34.282228], [2.754649, 5.509039, 42.334615], [5.508865, 2.754455, 26.229386], [5.508868, 2.754494, 34.282228], [5.50899, 2.754541, 42.334627], [2.754257, -0.000154, 22.193715], [2.754419, -1.8e-05, 30.256174], [2.754368, 6e-06, 38.308157], [2.754483, -9.2e-05, 46.366304], [7e-05, 2.754478, 30.25617], [0.000132, 2.754506, 38.308157], [9.4e-05, 2.754403, 46.366306]]}}, "run_times": ["r²SCAN relaxation of a strained layer in the DFT code, 4 runs (20 atoms): 25 to 41 s each on 16 vCPUs (AMD EPYC, Intel Xeon).", "r²SCAN bands and permittivity of a strained layer in the DFT code (20 atoms): 50 s on 16 vCPUs (AMD EPYC).", "r²SCAN, HSE06, dielectric-dependent hybrid and spin–orbit levels of a strained layer in the DFT code, 2 runs (20 atoms): 168 to 190 s each on 16 vCPUs (AMD EPYC, Intel Xeon).", "r²SCAN bands and permittivity of a strained layer in the DFT code (20 atoms): 189 s on 16 vCPUs (AMD EPYC).", "r²SCAN relaxation of the superlattice (120 atoms): 174 s on 16 vCPUs (Intel Xeon)."]}